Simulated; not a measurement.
{"formula": "YAlC", "space_group": "Cmcm", "property": "one free layer's structure and bands, and the energy to peel it off the crystal", "method": {"name": "r²SCAN+rVV10", "program": "dft", "known_error": "In our tests its exfoliation energies lay within the wide scatter of measurements for three crystals and 35% under the one measurement for a fourth, and of gapless layers only graphene has been compared, whose work function it put 0.3 eV too low."}, "notes": ["The layer's values leave out spin–orbit coupling.", "The layer was relaxed with about 14 Å of vacuum between its images, keeping its symmetry, and wasn't tested for distortions or unstable vibrations. Its cell is converged to about 0.3% by its stress, with any steps made between relaxations in fixed cells.", "The space group and the ground state are the bulk crystal's, as are the sizes of the errors in the later notes, though their warnings about the method hold for the layer too."], "caution": "Some of these results are doubtful; see the notes after them.", "structure": {"free_layer": {"layer_group_in_its_standard_setting": "pmmn", "cell": {"a": 3.379, "b": 5.001, "gamma": 90.0}, "columns": ["element", "x", "y", "height_Å"], "atoms": [["Y", 0.75, 0.75, -0.936], ["Y", 0.25, 0.25, 0.936], ["Al", 0.25, 0.25, -2.002], ["Al", 0.75, 0.75, 2.002], ["C", 0.75, 0.25, -0.89], ["C", 0.25, 0.75, 0.89]], "relaxed_in": "r²SCAN+rVV10"}, "bulk_crystal": {"cell": {"a": 3.4, "b": 11.404, "c": 5.035}, "sites": [["Y", "4c", 0, 0.1723, 0.25], ["Al", "4c", 0, 0.4293, 0.25], ["C", "4c", 0, 0.8277, 0.25]], "relaxed_in": "r²SCAN+rVV10", "starting_structure": "a calculated one from the Materials Cloud three-dimensional crystals database, as copied in the data set Massive Atomic Diversity"}}, "values": {"exfoliation_energy_meV_per_Å2": 221.3, "exfoliation_energy_meV_per_atom": 632, "layer_band_gap_eV": 0.0, "layer_states_at_fermi_level_per_eV_per_atom": 0.2, "layer_band_overlap_eV": 0.14, "layer_work_function_eV": 4.57, "layer_magnetic_order": "none", "layer_thickness_between_outermost_nuclei_Å": 4.0, "layer_strain_when_freed_percent": {"least": -0.7, "greatest": -0.6}, "layer_spacing_in_the_crystal_Å": 5.7, "shortest_contact_between_layers_Å": 2.99}, "ground_state": {"method": "r²SCAN+rVV10", "program": "dft", "energy_above_hull_meV_per_atom": 4, "magnetic_order": "none"}, "notes_on_the_results": {"notes": ["The layer's bands overlap only slightly, and the method makes gaps too narrow, so the real layer may have one.", "The shortest contact between the crystal's layers is Al–Al, which may be partly a chemical bond, unlike those in the van der Waals crystals of our tests."]}, "run_times": {"this_property": ["r²SCAN+rVV10 single point, 11 runs (6 atoms, 2,112 k-points): 7 to 35 s each on 16 vCPUs, summing to 3.2 min.", "r²SCAN+rVV10 single point, 4 runs (6 atoms, cell with vacuum): from 5 s (54 k-points) to 2.4 min (176 k-points, spin-polarised) on 4 vCPUs (AMD EPYC), summing to 3.4 min.", "r²SCAN+rVV10 relaxation in a fixed cell, 4 runs (6 atoms, 176 k-points, cell with vacuum): from 16 s (3 steps) to 37 s (5 steps) on 16 vCPUs (AMD EPYC), summing to 95 s.", "r²SCAN+rVV10 single point with band energies, 2 runs (6 atoms, 54 k-points, cell with vacuum): 5 s (bands at 128 k-points) and 25 s (bands at 462 k-points) on 16 vCPUs (AMD EPYC).", "r²SCAN+rVV10 single point with band energies, 3 runs (6 atoms, 54 k-points, cell with vacuum): from 7 s (bands at 11 k-points) to 10 s (bands at 63 k-points) on 4 vCPUs (AMD EPYC), summing to 25 s.", "Together these used 1.7 vCPU-hours."]}}